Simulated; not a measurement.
{"formula": "BaCa2Ge3O9", "space_group": "P-1", "property": "surface energy and band edges", "of": {"face": "(0 0 1)", "termination": "O, with 2 O at 0.40 Å beneath it as cut"}, "method": {"name": "r²SCAN on a slab, with HSE06 for the band edges that are marked so", "program": "dft", "known_error": "In our tests on ten faces, ionisation energies were on average 0.4 eV off in HSE06 and 0.8 in r²SCAN, and up to 1.1 and 1.7 too low (MgO), and seven faces' affinities 0.3 and 0.4 eV off on average, and up to 0.9 and 1.2; the surface energy is untested."}, "notes": ["The cut breaks 8.6 Ba–O (2.79 to 2.91 Å) and 4.3 Ca–O (2.39 Å) bonds per nm², for the two new faces together.", "The slab is bare and stoichiometric. A learned potential (PET-OMat) chose its cut and starting positions, from which r²SCAN relaxed it, with its middle held. A reconstruction may have been missed.", "The remaining notes are on the crystal's structure and ground state.", "The gap in r²SCAN is typically 20 to 30% too narrow, by our tests."], "structure": {"cell": {"a": 6.88, "b": 6.931, "c": 9.813, "alpha": 87.72, "beta": 69.62, "gamma": 78.17}, "sites": [["Ba", "2i", 0.1725, 0.4528, 0.1478], ["Ca", "2i", 0.2175, 0.9437, 0.8264], ["Ca", "2i", 0.2884, 0.2105, 0.4818], ["Ge", "2i", 0.2163, 0.736, 0.4865], ["Ge", "2i", 0.2977, 0.944, 0.1855], ["Ge", "2i", 0.3759, 0.4141, 0.7723], ["O", "2i", 0.0018, 0.6535, 0.599], ["O", "2i", 0.1223, 0.865, 0.3514], ["O", "2i", 0.1533, 0.0242, 0.0751], ["O", "2i", 0.208, 0.6139, 0.8775], ["O", "2i", 0.2344, 0.2644, 0.7273], ["O", "2i", 0.3386, 0.8766, 0.5592], ["O", "2i", 0.4082, 0.5266, 0.3786], ["O", "2i", 0.4196, 0.1157, 0.2275], ["O", "2i", 0.4823, 0.714, 0.1142]], "relaxed_in": "r²SCAN", "starting_structure": "a guess, made by putting other elements into another crystal's structure, and relaxing or resizing it with learned potentials", "slab": {"atoms": 90, "thickness_A": 27.6, "surface_cell": {"a": 6.88, "b": 6.93, "gamma": 78.2}}}, "values": {"surface_energy_J_per_m2": 0.42, "ionisation_energy_eV": 6.0, "electron_affinity_eV": 1.97, "ionisation_energy_hse06_eV": 6.78, "electron_affinity_hse06_eV": 1.65, "gap_at_face_eV": 4.03, "tensile_surface_stress_averaged_over_directions_N_per_m": 0.5, "outer_atoms_move_out_from_slab_middle_A": {"O": -0.16}}, "ground_state": {"method": "r²SCAN", "program": "dft", "energy_above_hull_meV_per_atom": 0, "magnetic_order": "none"}, "run_times": {"this_property": ["The learned potential PET-OMat, first guess at the structure, which DFT may not use (30 atoms): 9 s on 4 vCPUs (Intel Xeon).", "The learned potential PET-OMat, screening and relaxations of candidate slabs, 3 runs (at most 128 atoms): from 2.2 min (1 face) to 16 min (16 faces) on 16 vCPUs (AMD EPYC), summing to 21 min.", "r²SCAN relaxation in a fixed cell, 6 runs (cell with vacuum): from 26 s (60 atoms, 6 k-points, 6 steps) to 77 s (60 atoms, 6 k-points, 7 steps) on 16 vCPUs, summing to 5.1 min.", "r²SCAN single point, 12 runs: from 5 s (30 atoms, 30 k-points) to 88 s (90 atoms, 9 k-points, cell with vacuum) on 16 vCPUs, summing to 4.7 min.", "r²SCAN single point with band energies, 3 runs (90 atoms, cell with vacuum): from 79 s (9 k-points, bands at 17 k-points) to 2.1 min (9 k-points, bands at 20 k-points) on 16 vCPUs, summing to 5.1 min.", "r²SCAN single point with band energies, 2 runs (30 atoms, 18 k-points, bands at 1 k-point): 21 s each on 4 vCPUs (Intel Xeon).", "HSE06 single point with band energies (30 atoms, 18 k-points, bands at 1 k-point): 18 s on 16 vCPUs (AMD EPYC).", "HSE06 single point, 3 runs (60 atoms, 4 k-points, cell with vacuum): 55 s to 2.1 min each on 16 vCPUs, summing to 4.2 min.", "Together these used 11 vCPU-hours.", "These runs were for 3 cuts of its faces together."]}}